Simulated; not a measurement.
{"fragment": "CCHC(O)CHC", "formula": "C5H2O", "face": "Ru(0001)", "about": "Part of a network of reactions for the thermal atomic layer deposition of Ru on itself. The slab was cut from the crystal at rev-vdW-DF2's lattice (a = 2.711, c = 4.276 Å), and is 6.4 Å thick, with its lowest 50% of atoms held. In rev-vdW-DF2's tests of this slab with Cl, CO and an adatom, a finer k-mesh than the energies' moved an energy of adsorption by up to 0.01 eV (0.5%), a wider cell (where the site was the same) by 0.01 eV (0.6%), and more held layers by 0.07 eV (3.3%), where the percentages are of those energies' mean size.", "method": "Plane-wave PAW DFT. rev-vdW-DF2 made the structures and vibrations, from starts that learned potentials proposed, and r²SCAN+rVV10, optB88-vdW and RPBE are single points on those structures. optB88-vdW is close kin to rev-vdW-DF2, so their agreement shows little, and RPBE has no dispersion, so it binds large fragments too weakly. A star marks what is adsorbed. Each fragment is alone in its cell on a clean face, where a film that grows is crowded and rough. Energies are electronic, with no zero-point energy unless they say so. The slab is Ru64, with its lowest 32 atoms held, in a cell of 1.02 nm² by 22.5 Å, with a dipole correction. Its k-mesh is 2×2 shifted for structures and 3×3 shifted for energies, which are extrapolated from a Gaussian smearing of 0.2 eV. Each energy had a search for lower electronic states. rev-vdW-DF2's also tested for a magnet, and the other methods have spin only where it found one. Free molecules and solids were relaxed in rev-vdW-DF2 too, in cells and meshes of their own, and each method has one cutoff for them and the slab. Atoms count as bonded within 1.22 times the sum of their covalent radii plus 0.1 Å, and hollows of different stacking aren't told apart. Wavenumbers are with the slab held still, so by the reduced mass the stretch of a bond to one of its atoms is too low, by up to about half where that atom is much the lighter.", "search": "The learned potential PET-MAD relaxed 112 starts, which were made by docking it at random sites. It then tried 96 changes to the lowest. Another learned potential relaxed 144 more starts. DFT relaxed 3 of the proposed structures.", "known_errors": ["Against 9 binding energies of H, O and small molecules on Ru, Rh and Ir, derived from measurements, the mean absolute error was 0.33 eV (29% of the mean size) in rev-vdW-DF2, 0.49 (43%) in r²SCAN+rVV10, 0.33 (29%) in optB88-vdW and 0.29 (25%) in RPBE. In rev-vdW-DF2, all of them were too strong. RPBE's error is mostly that of NH₃ and two alkanes, which it binds too weakly or not at all. In rev-vdW-DF2, 7 differences between them of over 0.2 eV (0.61 on average) were 25% off, and 100% had the right sign. So rev-vdW-DF2 missed our pass mark (0.2 eV and 25%, with differences under 50% off and 85% right in sign). Trends between faces are barely tested. No measured case had a halogen, a precursor or a large ligand, or was on Mo or a compound.", "A random 75 early fragments were searched again, about three times as hard and from another seed. In rev-vdW-DF2 that found a state over 0.1 eV lower (3% of a mean formation energy) in 6 of them, by at most 0.8 eV. The larger ones among them had had about 50 to 65 starts on PET-MAD, where later ones have 112."], "first_starts_that_became_something_else_on_PET-MAD": {"cyclo[C(O)CHCCCH]*": 7, "[C][CH]1[C]2[CH][C]21[O]*": 1, "CCHCCHC* + O*": 1}, "formation_energy_eV": {"reaction": "5 CH4(g) + H2O(g) → CCHC(O)CHC* + 10 H2(g)", "rev-vdW-DF2": 4.78, "r²SCAN+rVV10": 5.32, "optB88-vdW": 4.92, "RPBE": 6.89, "range": "2.11 eV, 39% of their mean size (0.54 eV without RPBE)", "signs": "agree"}, "in_rev-vdW-DF2": {"bonded": "C to 3 Ru (×2); C to 1 Ru (×2); O to 1 Ru", "bonds_to_the_slab_Å": {"C1–Ru(s)": [2.02, 2.02, 2.1], "C2–Ru(s)": [2.15], "O5–Ru(s)": [2.18], "C6–Ru(s)": [2.15], "C8–Ru(s)": [2.02, 2.02, 2.09]}, "own_bonds_Å": {"C1–C2": 1.43, "C2–H3": 1.09, "C2–C4": 1.48, "C4–O5": 1.31, "C4–C6": 1.48, "C6–H7": 1.09, "C6–C8": 1.43}, "bader_charge_e": -1.35, "bader_charges_e": {"C1": -0.46, "C2": -0.11, "H3": 0.08, "C4": 0.68, "O5": -1.06, "C6": -0.11, "H7": 0.08, "C8": -0.46}, "work_function_eV": {"clean": 5.3, "with_it": 5.15}, "d_band_centre_of_the_bonded_atoms_when_clean_eV": -1.46, "largest_move_of_a_slab_atom_Å": 0.15, "wavenumbers_cm-1": "154 228 262 303 449 454 459 461 520 524 579 589 699 761 767 850 1116 1119 1180 1237 1238 1297 3052 3054", "poses_and_their_eV_above_it_on_the_structures_mesh": [["C to 3 Ru (×2); C to 1 Ru (×2)", -0.03], ["C to 3 Ru (×2); C to 1 Ru (×2); O to 1 Ru", 0.0], ["C to 3 Ru (×2); C to 1 Ru (×3); O to 1 Ru", 0.21]], "structure_Å": "C1 0.00 0.00 1.34; C2 1.01 -0.70 2.08; H3 1.78 -0.21 2.68; C4 1.01 -2.18 2.10; O5 2.14 -2.83 2.21; C6 -0.27 -2.92 2.08; H7 -0.31 -3.84 2.68; C8 -1.38 -2.40 1.34; Ru(s) -1.43 -0.78 0.15; Ru(s) 1.36 -0.78 -0.04; Ru(s) -0.04 1.60 0.11; Ru(s) 2.65 -3.13 0.12; Ru(s) -0.03 -3.19 -0.04; Ru(s) -2.80 -3.17 0.11"}, "run_times": ["a search for a fragment's poses with the learned potential PET-MAD (72 atoms): 465 s on 16 vCPUs (AMD EPYC).", "relaxations with a learned potential, and not DFT (72 atoms): 27 s on one shared H100.", "rev-vdW-DF2 relaxation of a slab, 4 runs (64 to 72 atoms): 29 to 93 s each on 16 vCPUs (AMD EPYC).", "rev-vdW-DF2 single point on a slab, with a search for lower electronic states, 4 runs (64 to 72 atoms): 16 to 365 s each on 16 vCPUs (AMD EPYC).", "r²SCAN+rVV10 single point on a slab, with a search for lower electronic states, 2 runs (64 to 72 atoms): 130 to 175 s each on 16 vCPUs (AMD EPYC).", "optB88-vdW single point on a slab, with a search for lower electronic states, 2 runs (64 to 72 atoms): 32 to 64 s each on 16 vCPUs (AMD EPYC).", "RPBE single point on a slab, with a search for lower electronic states, 2 runs (64 to 72 atoms): 24 to 47 s each on 16 vCPUs (AMD EPYC).", "rev-vdW-DF2 force constants of an adsorbate by finite differences in the DFT code, 2 runs (72 atoms): 335 to 437 s each on 16 vCPUs (AMD EPYC)."]}